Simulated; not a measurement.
{"formula": "NaSbO3", "space_group": "R-3", "property": "relaxed structure and formation energy", "method": {"name": "r²SCAN", "program": "dft", "known_error": "On oxides and halides in our tests, it missed measured formation enthalpies by 0.07 eV per atom and volumes by 1% on average. Its competing phases and elements may have used any of our builds. Put on one zero, their energies agreed within 0.13 meV per atom in nine of ten, but about one magnetic run in fifty ended in another state."}, "notes": ["A learned potential took the relaxation's first steps, and DFT finished it. No distortion of lower symmetry was looked for, except any that an order of spins or orbitals brings, so the crystal may be unstable against one.", "The values with spin–orbit coupling rest on a further run, with no atom moved. All the others leave it out.", "The hull is built from a list of measured and predicted phases of these elements, in the same method. Most of those were relaxed by a learned potential and then loosely by DFT, which in a few left the potential's cell as it was.", "The formation energy is relative to bcc Na, rhombohedral Sb and O₂ molecules.", "The gap in r²SCAN is typically 20 to 30% too narrow, by our tests."], "structure": {"cell": {"a": 5.313, "c": 15.901}, "sites": [["Na", "6c", 0, 0, 0.1396], ["Sb", "6c", 0, 0, 0.3393], ["O", "18f", 0.0102, 0.3881, 0.9295]], "relaxed_in": "r²SCAN", "before_relaxation": {"source": "a measured one from the Crystallography Open Database", "space_group": "R-3", "cell": {"a": 5.301, "c": 15.932}, "sites": [["Na", "6c", 0, 0, 0.1391], ["Sb", "6c", 0, 0, 0.339], ["O", "18f", 0.0097, 0.3892, 0.9305]]}}, "values": {"formation_energy_eV_per_atom": -1.789, "energy_above_hull_meV_per_atom": 0, "cohesive_energy_eV_per_atom": 4.22, "band_gap_eV": 3.61, "gap_is_direct": false, "least_direct_gap_eV": 3.78, "density_g_per_cm3": 4.94, "volume_Å3_per_atom": 12.96, "magnetic_order": "none", "formation_energy_with_spin_orbit_eV_per_atom": -1.781, "band_gap_with_spin_orbit_eV": 3.62, "least_direct_gap_with_spin_orbit_eV": 3.78, "dimensions_of_bonding": 3, "is_polar": false, "nearest_neighbours_Å": {"Sb–O": 1.98, "Na–O": 2.31}, "neighbours": {"Na": "6 O (3 at 2.31 and 3 at 2.54 Å) [NaO₆ octahedron, angles 67 to 99°]", "Sb": "6 O (3 at 1.98 and 3 at 2.02 Å) [SbO₆ octahedron, angles 80 to 98°]", "O": "2 Sb at 1.98 and 2.02 Å (100° apart) and 2 Na at 2.31 and 2.54 Å"}, "shortest_distances_of_other_pairs_Å": {"Sb–Sb": 3.07, "Na–Sb": 3.17, "Na–Na": 3.19}, "lowest_mixture_of_other_formulas": [{"formula": "Na2Sb4O11", "space_group": "R-3c", "share_of_atoms": 0.68, "formation_energy_eV_per_atom": -1.643, "structure_is_from": "the Materials Project"}, {"formula": "Na3SbO4", "space_group": "P2/c", "share_of_atoms": 0.32, "formation_energy_eV_per_atom": -1.829, "structure_is_from": "the Materials Project"}], "energy_above_that_mixture_meV_per_atom": -86}, "measured": ["Measured at an unlisted temperature: a = 5.301 Å and c = 15.932 Å (Olmi and Sabelli, European Journal of Mineralogy 6, 667, 1994; COD 9005220). The relaxed volume is 0.3% larger. In the measured cell, the relaxed fractional coordinates put every atom within 0.02 Å of its measured place.", "The measured melting point is about 1828 K, by quenching sealed specimens (Waring et al., Journal of Research of the National Bureau of Standards Section A: Physics and Chemistry, 1976).", "The measured refractive index is 1.631, for light polarised along c, for white light, on a natural crystal (Olmi and Sabelli, European Journal of Mineralogy, 1994).", "The measured birefringence is 0.21, uniaxial negative, by a rotary compensator, on a natural crystal (Olmi and Sabelli, European Journal of Mineralogy, 1994).", "Measured: band gap 3.6 eV (ilmenite).", "Measured: density 4.8 g/cm³ (powder, commercial grade, about 95% pure).", "Measured: density 4.95 g/cm³ (brizziite, calculated from X-ray cell).", "Measured: volume 12.92 Å³/atom (diffraction)."], "notes_on_the_results": {"notes": ["Through its 6 O, Na shares a face with 1 Sb, edges with 3 Na, and corners with 9 Sb. Through its 6 O, Sb shares a face with 1 Na, edges with 3 Sb, and corners with 9 Na.", "Learned potentials relaxed some other structures of this formula and put them higher, and DFT didn't calculate them, so one may still be lower. The nearest are in space groups Pnna, Fd-3m and Pnma, and are estimated to lie about 35, 45 and 55 meV per atom higher.", "The relaxed crystal is itself among the listed phases, one from the Materials Project, and the Materials Project or the COD lists a sample in its space group.", "No moments survive from a start with parallel spins.", "The band gap is indirect, from a point near k = (0.51, −0.33, 0.41) to Γ. The least direct gap lies at Γ. Here k is in the reciprocal axes of the conventional cell."]}, "run_times": {"relaxation_and_ground_state": ["r²SCAN single point, 3 runs (10 atoms): from 4 s (4×4×4 k-mesh) to 5 s (320 k-points) on 4 vCPUs (AMD EPYC), summing to 14 s.", "r²SCAN relaxation (10 atoms, 81 k-points, 5 steps): 9 s on 4 vCPUs (AMD EPYC).", "r²SCAN single point with band energies, 2 runs (10 atoms, 81 k-points): 4 s (bands at 22 k-points) and 9 s (bands at 89 k-points) on 4 vCPUs (AMD EPYC).", "r²SCAN+SOC single point with band energies (10 atoms, 4×4×4 k-mesh, bands at 10 k-points): 7 s on 4 vCPUs (AMD EPYC).", "Together these used 2.9 vCPU-minutes."]}}